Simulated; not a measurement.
{"material": "amorphous Ga₂O₃", "defect": "Li in place of Ga", "method": "These results are calculated by density functional theory, in the hybrid HSE06 unless a key names another functional. The film is modelled by 6 periodic cells, with no surface, which were chosen from 8 for a low energy and a wide gap. First the learned potential PET-MAD-S 1.6 quenched them from the melt at about 50 K/ps, with springs to keep hot anions from pairing. r²SCAN then aged each by keeping whichever of over 100 local disturbances lowered it, and r²SCAN+rVV10 relaxed it to zero stress. Plain r²SCAN then relaxed its atoms once more. Each site is a random Ga atom of a cell. The film only relaxes about the defect, and isn't melted or annealed with it, so an impurity that was there during growth may be bonded otherwise. Our plane-wave PAW DFT code relaxed each charge at fixed volume and spin, first in r²SCAN (500 eV) from distorted starts and from the neighbouring charges' structures, and then in HSE06 (450 eV) from the best of those, at the k-point (¼, ¼, ¼), with Γ too for the band edges. Spin–orbit coupling and zero-point motion are left out. Charged cells have Kumagai and Oba's correction, and vertical levels that of Gake et al., both in our own code, with the film's dielectric constants from perturbation theory in r²SCAN, at Γ in one to three of its cells.", "known_error": "In our tests, mostly on vacancies, H and main-group guests in oxides and nitrides, a site's thermodynamic level in HSE06 moved by 0.05 eV in VASP at the same structures (root mean square), by 0.2 in a cell four times as large, and by 0.2 with 60% more starts, which moved a mean of six sites by 0.1. Most hardly moved, and a few by 1 eV or more. Those starts moved HSE06's vertical levels by 0.4 eV, and formation energies in both HSE06 and r²SCAN by 0.2, apart from two sites in Si₃N₄. Where we compared them, HSE06's gaps of such cells lay from about 1.5 eV under measured ones (SiO₂ and AlN) to about 1 over (Nb₂O₅), so whether a level near an edge is in a real film's gap isn't settled.", "check_against_measurements": "In HSE06, eleven vertical levels in amorphous oxides were 0.9 eV from measured absorption, photoemission and detrapping energies (root mean square), which misses our bar of 0.6, though an absorption also has the attraction that these leave out. The error in a change was 1.2 eV, against 2.1 for predicting none. HSE06's thermodynamic levels in two silicate glasses failed against redox potentials in melts: under 80% of pairs were in order, and changes were worse than predicting none. A melt compensates each charge and these cells don't, and the errors follow the defect's charge, by about 1 eV for each unit.", "definitions": "A level is the Fermi level at which two relaxed charges are equal in energy, whatever barrier lies between them. A vertical level keeps the atoms of its first charge, and has no attraction between electron and hole. Each method's edges are its own highest filled and lowest empty levels of the same cell with nothing added. They can be tail states, and they and the film's own traps can lie on the miscoordinated atoms that a fast quench leaves. U is the level at which a charge gains an electron less that at which it loses one. It is given only at sites where every carrier is on or beside the defect, and the spin on the Li changes in both steps with no bond between anions made or broken, so its mean needn't be the difference of the mean levels. A carrier counts as spread if under about half of it lies in a sphere of 15 atoms' volume. So small a cell can't hold a shallow, hydrogen-like state. A state with no unpaired electron is spin-restricted. Each method has its own state of each charge, which is the lowest that it found, except that one with a spread carrier has to be 0.7 eV lower to count, and one with a carrier trapped elsewhere 0.5 eV. Charges that weren't tried can be lower, as the film itself can trap further carriers. A bond is any contact within 0.45 Å of the covalent radii's sum that no third atom bridges at over 80°. Formation energies have the Fermi level at the method's own valence edge, and exchange atoms with bcc Li and α-Ga. They leave out what the glass itself gained, where undoing the defect shows a gain. If the Li held all the change, its formal valence would be the charge plus 3. An atom's spin or share is that in its Voronoi cell.", "charges_tried": ["0", "−1", "−2"], "site": "3 of 6", "place_angstrom": [2.36, 1.11, 4.75], "bonds_of_the_Ga_that_was_there_in_r2scan": "O at 1.77, O at 1.86, O at 1.87, O at 1.87 Å", "the_host_cells_atoms_by_number_of_bonds_in_r2scan": {"Ga": {"4": 22, "5": 18, "6": 2}, "O": {"2": 3, "3": 56, "4": 4}}, "structure_before_relaxing_made_from_the_r2scan_host": {"lattice_angstrom": [[10.806, -0.07, -0.035], [-0.07, 10.583, -0.112], [-0.035, -0.112, 10.745]], "positions_angstrom": {"Ga1": [9.25, 9.66, 7.67], "Ga2": [9.23, 6.94, 7.1], "Ga3": [9.33, 4.71, 9.43], "Ga4": [7.07, 9.95, 10.01], "Ga5": [5.19, 6.93, 9.35], "Ga6": [2.98, 9.05, 2.95], "Ga7": [3.52, 6.32, 3.69], "Ga8": [4.7, 2.98, 5.58], "Ga9": [5.3, 7.41, 1.64], "Ga10": [4.58, 8.32, 5.96], "Ga11": [6.98, 2.64, 0.25], "Ga12": [6.96, 1.22, 7.16], "Ga13": [1.47, 4.55, 2.58], "Ga14": [0.19, 9.32, 2.29], "Ga15": [6.44, 6.15, 4.71], "Ga16": [2.56, 6.43, 0.53], "Ga17": [10.35, 1.29, 6.19], "Ga18": [8.07, 5.56, 0.99], "Ga19": [10.37, 1.89, 3.12], "Ga20": [6.03, 4.12, 8.46], "Ga21": [1.74, 10.31, -0.12], "Ga22": [2.32, 7.9, 8.3], "Ga23": [1.24, 3.4, 8.19], "Ga24": [3.61, 5.46, 6.91], "Ga25": [7.68, 8.98, 5.11], "Ga26": [8.5, 3.92, 6.48], "Ga27": [1.06, 5.81, 5.72], "Ga28": [9.66, 6.29, 3.71], "Ga29": [7.96, 0.65, 2.39], "Ga30": [4.7, 3.48, 2.39], "Ga31": [4.65, 10.1, 8.8], "Ga32": [5.39, 0.29, 4.36], "Ga33": [8.11, 8.37, 2.28], "Ga34": [7.47, 3.68, 3.42], "Ga35": [1.15, 9.05, 5.66], "Ga36": [2.24, 0.47, 7.78], "Ga37": [9.81, 0.41, 0.25], "Ga38": [1.0, 3.13, 0.18], "Ga39": [4.85, 0.37, 1.41], "Ga40": [10.54, 7.56, 10.1], "Ga41": [3.93, 2.06, 10.05], "O42": [7.3, 3.02, 7.6], "O43": [4.03, 2.16, 1.29], "O44": [7.8, 7.31, 4.15], "O45": [8.97, 5.25, 7.72], "O46": [2.43, 10.4, 5.97], "O47": [5.88, 9.41, 5.22], "O48": [7.6, 4.71, 5.08], "O49": [1.52, 7.55, 6.65], "O50": [6.42, -0.01, 8.35], "O51": [4.71, 4.01, 7.12], "O52": [0.65, 1.14, 10.65], "O53": [0.64, 2.98, 2.08], "O54": [6.47, 5.82, 8.82], "O55": [2.88, 5.59, 5.24], "O56": [3.67, 0.01, 10.57], "O57": [6.49, 3.72, 1.75], "O58": [2.41, 3.07, 9.69], "O59": [0.94, 1.73, 7.51], "O60": [1.57, 7.26, 9.98], "O61": [0.52, 1.32, 4.57], "O62": [8.13, 8.39, 6.76], "O63": [10.63, 9.95, 6.46], "O64": [3.3, 4.61, 2.74], "O65": [6.13, 0.89, 2.8], "O66": [9.85, 7.72, 2.46], "O67": [3.65, 0.28, 3.68], "O68": [5.66, 8.67, 9.78], "O69": [8.1, 9.8, 3.56], "O70": [9.49, 6.14, 10.61], "O71": [8.54, 1.73, 0.84], "O72": [4.73, 9.13, 1.98], "O73": [5.32, 6.62, 6.1], "O74": [4.41, 6.54, 0.26], "O75": [7.93, 4.1, 10.45], "O76": [6.15, 0.88, 0.12], "O77": [3.61, 6.48, 8.43], "O78": [10.01, 7.96, 8.4], "O79": [10.68, 3.52, 9.43], "O80": [7.88, 9.71, 0.99], "O81": [1.64, 4.89, 7.27], "O82": [8.57, 0.55, 6.6], "O83": [5.33, 6.34, 3.2], "O84": [2.98, 2.71, 5.21], "O85": [10.66, 9.24, 0.26], "O86": [1.43, 5.0, 0.78], "O87": [1.9, 9.82, 1.63], "O88": [10.09, 0.29, 2.22], "O89": [3.86, 1.15, 8.33], "O90": [1.13, 9.03, 3.87], "O91": [0.55, 5.44, 3.86], "O92": [7.11, 7.12, 1.27], "O93": [5.56, 3.56, 4.05], "O94": [5.72, 1.45, 5.79], "O95": [3.53, 8.1, 4.49], "O96": [8.68, 5.05, 2.66], "O97": [2.68, 7.2, 2.23], "O98": [8.57, 2.17, 3.53], "O99": [9.99, 3.09, 6.06], "O100": [3.92, 8.87, 7.59], "O101": [8.78, 10.36, 9.31], "O102": [1.69, 9.66, 8.81], "O103": [5.48, 3.07, 9.85], "O104": [10.1, 6.5, 5.55], "Li105": [2.36, 1.11, 4.75]}}, "gap_in_hse06_ev": 3.79, "gap_in_r2scan_ev": 2.62, "levels": [{"charges": "0/−1", "above_valence_edge_in_hse06_ev": 2.16, "below_conduction_edge_in_hse06_ev": 1.63, "above_valence_edge_in_r2scan_ev": 1.06, "notes_on_hse06": ["Here the spin changes on the atoms beside the Li, and hardly on the Li itself."]}, {"charges": "−1/−2", "above_valence_edge_in_hse06_ev": 1.27, "below_conduction_edge_in_hse06_ev": 2.52, "above_valence_edge_in_r2scan_ev": 0.58, "notes_on_hse06": ["Here the spin changes on the atoms beside the Li, and hardly on the Li itself."]}, {"charges": "0/−2", "above_valence_edge_in_hse06_ev": 1.72, "below_conduction_edge_in_hse06_ev": 2.08, "above_valence_edge_in_r2scan_ev": 0.82}], "vertical_levels": [{"from_charge": "−1", "to_charge": "−2", "above_valence_edge_in_hse06_ev": 2.99, "below_conduction_edge_in_hse06_ev": 0.8}], "states_in_hse06": [{"charge": "0", "unpaired_electrons": 0, "carriers": "on or beside the defect", "lowest_of_the_charges_tried_at_fermi_levels": "below 1.72 eV", "formation_energy_in_r2scan_ev": 2.88, "bonds_of_the_added_Li": "O at 1.90, O at 1.95, O at 1.96, O at 1.97 Å", "new_bonds_between_anions": ["O46–O67 at 1.44 Å"], "other_minima": [{"uncorrected_energy_over_this_in_hse06_ev": 0.4, "unpaired_electrons": 0, "carriers": "some trapped elsewhere in the film"}], "unpaired_electrons_tried_in_either_method": [0, 2], "starts": {"HSE06": 2, "r²SCAN": 30}, "largest_force_ev_per_angstrom": 0.009, "relaxed_positions_of_atoms_that_moved_over_0.15_angstrom": {"Ga6": [2.87, 8.9, 3.01], "Ga8": [4.86, 3.11, 5.86], "Ga10": [4.73, 8.12, 5.84], "Ga11": [6.94, 2.61, 0.4], "Ga15": [6.43, 5.85, 4.58], "Ga18": [8.04, 5.7, 0.91], "Ga19": [10.57, 1.78, 3.1], "Ga20": [6.07, 4.21, 8.68], "Ga21": [1.92, 10.54, 0.0], "Ga23": [0.77, 3.35, 7.98], "Ga24": [3.29, 5.22, 7.17], "Ga25": [7.58, 8.75, 4.98], "Ga29": [8.1, 0.56, 2.46], "Ga30": [4.75, 3.44, 2.88], "Ga31": [4.51, 9.98, 8.6], "Ga34": [7.9, 3.63, 3.28], "Ga36": [2.74, 1.3, 6.86], "Ga39": [4.85, 0.52, 1.61], "Ga41": [3.82, 2.2, 9.74], "O43": [4.12, 1.73, 2.92], "O44": [7.82, 7.11, 4.04], "O46": [2.78, 10.27, 5.71], "O48": [7.91, 4.55, 4.93], "O51": [4.66, 4.03, 7.44], "O54": [6.49, 5.91, 9.01], "O55": [2.91, 5.57, 5.39], "O56": [3.46, 0.98, 11.09], "O57": [6.46, 3.48, 2.06], "O58": [2.29, 3.17, 9.48], "O59": [1.08, 1.61, 7.49], "O60": [1.46, 7.13, 9.88], "O61": [0.65, 1.47, 4.62], "O64": [3.24, 4.49, 2.85], "O65": [6.32, 0.65, 2.93], "O67": [3.39, 0.0, 4.52], "O68": [5.53, 8.79, 9.79], "O69": [8.28, 9.63, 3.57], "O72": [4.56, 9.23, 2.04], "O73": [5.72, 6.62, 6.03], "O79": [10.5, 3.48, 9.46], "O81": [1.43, 4.9, 7.29], "O82": [8.69, 0.68, 6.71], "O84": [3.17, 2.54, 5.64], "O90": [1.08, 8.85, 3.87], "O93": [5.45, 4.11, 4.47], "O94": [5.88, 1.57, 5.79], "O95": [3.53, 7.94, 4.48], "O96": [8.8, 5.05, 2.47], "O98": [8.78, 2.08, 3.57], "O99": [10.12, 3.09, 6.55], "O100": [4.06, 8.68, 7.41], "O102": [2.67, 9.51, 9.32], "O103": [5.4, 3.14, 10.03], "Li105": [2.53, 1.69, 4.07]}}, {"charge": "−1", "unpaired_electrons": 1, "carriers": "on or beside the defect", "formation_energy_in_r2scan_ev": 3.94, "correction_included_in_hse06_ev": 0.26, "bonds_of_the_added_Li": "O at 1.86, O at 2.01, O at 2.05, O at 2.29 Å", "atoms_with_most_spin": [{"atom": "O67", "spin": 0.68, "from_the_added_atom_angstrom": 2.3, "bonds": "Ga at 1.93, Ga at 1.95, Ga at 2.21, Li at 2.29 Å"}, {"atom": "O72", "spin": 0.25, "from_the_added_atom_angstrom": 4.5, "bonds": "Ga at 1.84, Ga at 1.94, Ga at 2.08 Å"}], "other_minima": [{"uncorrected_energy_over_this_in_hse06_ev": 0.2, "unpaired_electrons": 1, "carriers": "some trapped elsewhere in the film"}, {"uncorrected_energy_over_this_in_hse06_ev": 2.32, "unpaired_electrons": 1, "carriers": "some spread over the cell"}], "unpaired_electrons_tried_in_either_method": [1], "starts": {"HSE06": 4, "r²SCAN": 16}, "largest_force_ev_per_angstrom": 0.041, "relaxed_positions_of_atoms_that_moved_over_0.15_angstrom": {"Ga6": [2.81, 8.89, 2.86], "Ga8": [5.12, 3.1, 5.61], "Ga10": [4.33, 8.48, 5.92], "Ga11": [6.91, 2.64, 0.41], "Ga12": [7.19, 1.28, 7.25], "Ga14": [0.1, 9.2, 2.26], "Ga15": [6.15, 6.11, 4.7], "Ga17": [10.63, 1.32, 6.24], "Ga23": [1.07, 3.39, 8.08], "Ga25": [7.45, 8.84, 5.11], "Ga26": [8.77, 3.95, 6.59], "Ga28": [9.51, 6.09, 3.92], "Ga30": [4.53, 3.18, 2.61], "Ga32": [5.33, 0.51, 4.41], "Ga34": [7.67, 3.72, 3.47], "Ga35": [1.29, 9.11, 5.59], "Ga36": [2.51, 0.37, 7.65], "O44": [7.63, 7.13, 4.37], "O46": [2.74, 10.29, 5.85], "O47": [5.72, 9.5, 5.23], "O48": [8.55, 4.62, 4.95], "O49": [1.73, 7.59, 6.59], "O55": [2.89, 5.42, 5.22], "O57": [6.33, 3.46, 2.06], "O59": [1.35, 1.72, 7.39], "O61": [0.62, 1.6, 4.64], "O63": [10.81, 9.98, 6.45], "O66": [9.75, 7.61, 2.61], "O67": [3.81, -0.02, 3.34], "O69": [8.02, 9.68, 3.61], "O72": [4.63, 9.08, 1.85], "O73": [5.13, 6.72, 6.11], "O82": [8.84, 0.72, 6.76], "O83": [5.19, 6.39, 3.14], "O84": [4.15, 2.26, 4.28], "O85": [10.42, 9.13, 0.35], "O87": [1.8, 9.61, 1.48], "O89": [4.04, 1.14, 8.34], "O93": [6.08, 4.26, 4.55], "O94": [6.09, 1.56, 5.79], "O95": [3.41, 8.0, 4.41], "O97": [2.54, 7.07, 2.2], "O99": [10.32, 3.11, 6.76], "O104": [10.23, 6.69, 5.6]}}, {"charge": "−2", "unpaired_electrons": 0, "lowest_of_the_charges_tried_at_fermi_levels": "above 1.72 eV", "formation_energy_in_r2scan_ev": 4.52, "correction_included_in_hse06_ev": 0.79, "bonds_of_the_added_Li": "O at 1.91, O at 1.92, O at 2.14, O at 2.17 Å", "unpaired_electrons_tried_in_either_method": [0], "starts": {"HSE06": 3, "r²SCAN": 13}, "largest_force_ev_per_angstrom": 0.017, "relaxed_positions_of_atoms_that_moved_over_0.15_angstrom": {"Ga7": [3.4, 6.29, 3.61], "Ga8": [5.16, 3.17, 5.61], "Ga10": [4.28, 8.56, 5.92], "Ga11": [6.88, 2.63, 0.43], "Ga12": [7.15, 1.29, 7.22], "Ga15": [6.12, 6.17, 4.67], "Ga17": [10.63, 1.31, 6.23], "Ga23": [1.07, 3.39, 8.06], "Ga25": [7.41, 8.88, 5.11], "Ga26": [8.77, 3.95, 6.56], "Ga28": [9.54, 6.1, 3.9], "Ga30": [4.51, 3.23, 2.6], "Ga31": [4.78, 10.14, 8.89], "Ga32": [5.18, 0.54, 4.38], "Ga34": [7.69, 3.75, 3.47], "Ga35": [1.28, 9.12, 5.57], "Ga36": [2.51, 0.38, 7.66], "O42": [7.37, 3.15, 7.56], "O44": [7.62, 7.17, 4.34], "O46": [2.77, 10.24, 5.88], "O47": [5.69, 9.55, 5.23], "O48": [8.66, 4.62, 4.91], "O49": [1.74, 7.6, 6.58], "O57": [6.34, 3.49, 2.06], "O59": [1.34, 1.71, 7.39], "O61": [0.62, 1.59, 4.63], "O63": [10.79, 9.99, 6.45], "O66": [9.76, 7.62, 2.61], "O67": [3.68, 0.16, 3.34], "O72": [4.68, 9.02, 1.8], "O73": [5.12, 6.77, 6.1], "O82": [8.82, 0.73, 6.76], "O83": [5.19, 6.37, 3.09], "O84": [4.16, 2.44, 4.28], "O85": [10.42, 9.12, 0.35], "O87": [1.82, 9.61, 1.45], "O89": [4.03, 1.15, 8.35], "O93": [6.18, 4.33, 4.61], "O94": [6.03, 1.56, 5.79], "O95": [3.44, 8.04, 4.38], "O97": [2.53, 7.12, 2.17], "O99": [10.31, 3.09, 6.76], "O100": [4.01, 8.86, 7.75], "O104": [10.25, 6.72, 5.58], "Li105": [2.48, 1.14, 4.46]}}]}